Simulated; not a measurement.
{"formula": "CaAl2C2", "space_group": "P-3m1", "property": "elastic stiffness", "method": {"name": "r²SCAN, from the stresses under strains of about 1% with the atoms relaxed, at 0 K", "program": "dft", "known_error": "In our tests of r²SCAN on semiconductors and insulators without moments, the bulk modulus was typically 6% from the measured one (167 crystals), and the shear modulus 4%, mostly too high (57)."}, "notes": ["The constants are the independent ones, in Voigt's notation, with x along a and y in the plane of a and b.", "The first three moduli are a polycrystal's, as Hill's means of Reuss's and Voigt's bounds, and they give the sound speeds and the Debye temperature. The hydrostatic bulk modulus is a single crystal's, in the limit of zero pressure. The minimum conductivity is Cahill's estimate of what vibrations alone would carry in the same solid fully disordered, at high temperature, and isn't the crystal's.", "An elastically stable crystal can still have unstable vibrations.", "The remaining notes are on the crystal's structure and ground state.", "The gap in r²SCAN is typically 20 to 30% too narrow, by our tests."], "values": {"bulk_modulus_GPa": 132, "shear_modulus_GPa": 117, "young_modulus_GPa": 271, "poisson_ratio": 0.16, "elastically_stable": true, "elastic_constants_GPa": {"C11": 315, "C12": 58.1, "C13": 48.0, "C33": 259, "C44": 110, "C14": -19.6}, "density_g_per_cm3": 3.02, "hydrostatic_bulk_modulus_GPa": 132, "bulk_modulus_bounds_GPa": [132, 133], "shear_modulus_bounds_GPa": [115, 119], "universal_anisotropy_index": 0.16, "bulk_over_shear_modulus": 1.13, "young_moduli_along_x_y_z_GPa": [294, 294, 247], "linear_compressibilities_along_x_y_z_per_TPa": [2.29, 2.29, 3.01], "longitudinal_sound_speed_km_per_s": 9.77, "transverse_sound_speed_km_per_s": 6.22, "mean_sound_speed_km_per_s": 6.84, "debye_temperature_K": 867, "minimum_lattice_thermal_conductivity_W_per_m_K": 2.2}, "structure": {"cell": {"a": 3.461, "c": 6.248}, "sites": [["Ca", "1a", 0, 0, 0], ["Al", "2d", "1/3", "2/3", 0.3651], ["C", "2d", "1/3", "2/3", 0.7108]], "relaxed_in": "r²SCAN", "starting_structure": "a calculated one from the Open Quantum Materials Database"}, "ground_state": {"method": "r²SCAN", "program": "dft", "energy_above_hull_meV_per_atom": 0, "magnetic_order": "none"}, "run_times": {"this_property": ["r²SCAN relaxation in a fixed cell for the elastic constants, 4 runs (5 atoms, 375 k-points, 4 steps): 12 to 18 s each on 4 vCPUs (AMD EPYC), summing to 60 s."]}}